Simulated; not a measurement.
{"formula": "As2O5", "space_group": "P2_12_12_1", "property": "point defect", "of": {"defect": "Cl on O's site", "site": ["O", "4a", 0.2109, 0.2233, 0.2525]}, "method": {"name": "HSE06 supercell at one k-point, with the atoms held where r²SCAN left them after a search in PBEsol, and corrected for its size", "program": "VASP 6.6.1, with our DFT code for the band gap and the permittivities, and pydefect 0.10.1 for the correction"}, "notes": ["Only the nearest neighbours are listed, so longer bonds may be left out.", "The remaining notes are on the crystal's structure and ground state.", "The gap in r²SCAN is typically 20 to 30% too narrow, by our tests."], "caution": "Some of these results are doubtful; see the notes after them.", "values": {"host_band_gap_eV": 3.77, "stable_charges": null, "transition_levels": [{"charges": "+1/-1", "above_valence_band_eV": null, "below_conduction_band_eV": null}]}, "structure": {"cell": {"a": 4.643, "b": 8.49, "c": 8.692}, "sites": [["As", "4a", 0.1156, 0.0326, 0.284], ["As", "4a", 0.1221, 0.6528, 0.902], ["O", "4a", 0.0492, 0.0049, 0.4748], ["O", "4a", 0.0965, 0.3161, 0.5408], ["O", "4a", 0.1392, 0.1088, 0.7538], ["O", "4a", 0.1755, 0.52, 0.3306], ["O", "4a", 0.2109, 0.2233, 0.2525]], "relaxed_in": "r²SCAN", "starting_structure": "a measured one from the Crystallography Open Database"}, "ground_state": {"method": "r²SCAN", "program": "our DFT code", "energy_above_hull_meV_per_atom": 0, "magnetic_order": "none"}, "notes_on_the_results": {"notes": ["Charges from +1 to −1 were calculated, in a supercell of 84 atoms whose images lie 9.7 Å apart. There, at one mean-value k-point, away from Γ, VASP relaxed 14 defect structures with PBEsol, and then, with r²SCAN, the best at each charge that the defect held. A relaxation stops, often at its first step in the second functional, once it is predicted to gain under 4 meV more in the first or 8 meV in the second, and that gain is counted. One that runs out of steps may have up to 50 meV left. The size correction (after Kumagai and Oba) uses a static permittivity of 7.9 to 10.5 by axis. Of three sites it is on the one that is lowest at a charge of +1, by 0.10 and 0.36 eV in PBEsol. Its other charges were started only there, and on another site its levels may differ. Of the five sites that O has, only three were calculated.", "VASP then ran HSE06 on three of the defect's structures and on the perfect cell, with the atoms held. Those are the states that were stable in r²SCAN or might become so, and the hybrid hasn't tested any other charge. The valence-band top is the perfect cell's highest level, moved by r²SCAN's step from its k-point to the true top, and the gap of 3.8 eV is HSE06's by our DFT code.", "As the Fermi level rises through the gap, the defect's charge seems to go from +1 to −1. (+1/−1) isn't settled: at a charge of 0, the study in r²SCAN, with self-interaction taken out, traps its electron, and the hybrid binds it less than that study does, and by under 0.6 eV if at all, on a structure from that study. Whatever that state's energy, the charges +1 and −1 cross 3.28 eV above the valence-band top and 0.48 eV below the conduction-band bottom, so the donor level is at least that deep. The charge of −1 may not be stable at all, since the state at a charge of 0 may lie lower.", "Counting from the valence-band top, the study from r²SCAN's energies, in the same gap, has (+1/0) at 2.87 eV; (0/−1) unsettled at 3.55 eV. That study's energy at a charge of 0 isn't plain r²SCAN's, whose self-interaction tends to spread a carrier. The trapped electron's energy is taken from its orbital, as calculated in the same structure without that carrier. Not all of that study's levels are settled.", "At a charge of +1, it has 2 As at 2.13 to 2.58 Å and 1 O at 2.60 Å, where O had 2 As at 1.70 to 1.84 Å and 1 O at 2.45 Å, and lies 0.7 Å off the site. At a charge of −1, it has 1 As at 2.15 Å, where O had 2 As at 1.70 to 1.84 Å (of which 1 As is now 3.16 Å away), and lies 0.3 Å off the site, and one As atom has moved 1.6 Å away from the defect's site.", "With self-interaction taken out, the study in r²SCAN traps an electron 0.89 eV from the conduction-band bottom, at a charge of 0. Methods can differ by half an eV or more on such a carrier, even on one structure.", "These further numbers aren't settled. A state at a charge of 0 isn't counted, since a carrier is bound less than in r²SCAN with its self-interaction taken out. If it is counted, then by HSE06's own states, at +1, 0 and −1, the metastable (+1/0) lies 0.38 eV below the conduction-band bottom.", "HSE06 often makes so wide a gap too narrow, by a few tenths of an eV or, in the widest, by over 2 eV, so levels may lie further from one edge or both than is given, and one just inside the true gap may be missed."], "on_the_method": {"known_error": "Twenty donors' levels were 0.13 eV from measured ones on average, but the eight deeper than 0.1 eV were 0.3 off and the worst 1.2."}}, "run_times": {"this_property": ["Our DFT code, r²SCAN single point (28 atoms, 45 k-points): 20 s on 4 vCPUs (Intel Xeon).", "Our DFT code, HSE06 single point (28 atoms, 45 k-points): 86 s on 16 vCPUs (AMD EPYC).", "Our DFT code, r²SCAN single point with band energies (28 atoms, 72 k-points, bands at 4 k-points): 37 s on 4 vCPUs (Intel Xeon).", "Our DFT code, r²SCAN DFPT Γ-point phonons, permittivity and Born charges with their ground state (28 atoms, 54 k-points, further k-points of its own for the field's response): 2.8 min on 16 vCPUs (AMD EPYC).", "pydefect, finite-size charge corrections, 21 runs: 2 to 4 s each on 4 vCPUs (AMD EPYC), summing to 52 s.", "Its runs, timed or not, include those on the perfect crystal, and the semilocal search for the defect's structures."]}}